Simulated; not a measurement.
{"formula": "Li2SiO3", "space_group": "Cmc2_1", "property": "the gap and the moments in a hybrid functional", "method": {"name": "a hybrid functional, starting from the crystal as relaxed in r²SCAN", "program": "dft", "settings": {"hybrid": "r2SCAN0"}, "run_in": "r²SCAN0", "as_run": ["The DFT code calculated the crystal as relaxed in r²SCAN, with no atom moved, in r²SCAN0, which has 25% exact exchange at every range, with the rest of exchange and correlation from r²SCAN."], "in_general": "Bands and any moments are made self-consistent in the hybrid from the ground state's magnetic order, with atoms held and without spin–orbit coupling. The less a crystal screens, the more exact exchange it needs. In our tests against 125 nonmagnetic solids' measured gaps, HSE06 was mostly nearer where PBE0 gave under 5 eV, which averaged 0.5 too wide. PBE0 was nearer above. Beyond 6.5 eV both fell short. The DFT code gives the levels and the moments, and our own scripts find the band edges among them."}, "notes": ["The DFT code calculated the crystal as relaxed in r²SCAN, with no atom moved, in r²SCAN0, which has 25% exact exchange at every range, with the rest of exchange and correlation from r²SCAN."], "values": {"band_gap_by_r²SCAN0_in_eV": 8.33}, "structure": {"cell": {"a": 9.354, "b": 5.364, "c": 4.665}, "sites": [["Li", "8b", 0.1741, 0.1562, 0], ["Si", "4a", 0, 0.3282, 0.4959], ["O", "4a", 0, 0.3844, 0.8503], ["O", "8b", 0.1452, 0.1902, 0.4127]], "relaxed_in": "r²SCAN", "starting_structure": "a measured one from the Crystallography Open Database"}, "notes_on_the_results": {"notes": ["Band gap (r²SCAN0): 8.33 eV, indirect, from the zone-boundary point k = (0, 0, 0.5) to Γ. The least direct gap is 8.66 eV, at Γ. r²SCAN's own gap is 6.07 eV, and its least direct gap is 6.37 eV. Here k is in the reciprocal axes of the conventional cell."]}, "run_times": {"this_calculation": ["r²SCAN0 single point with band energies (12 atoms, 48 k-points, bands at 4 k-points): 40 s on 16 vCPUs (AMD EPYC)."]}}